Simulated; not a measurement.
{"formula": "CeRhGe3", "space_group": "I4mm", "property": "magnetic moments under pressure", "method": {"name": "r²SCAN, from cells of slightly less and more volume with the shape and atoms relaxed, at 0 K", "program": "dft", "known_error": "In our tests of r²SCAN on three strongly magnetic metals, the net moment's fall with pressure was within 12% of the measured one in two of them, but three times too small in YFe₂, and in 29 crystals whose d ln m/d ln V was 1 or more, another meta-GGA found no magnetic order in half, and typically differed by a factor of two in the rest."}, "notes": ["The remaining notes are on the crystal's structure and ground state.", "r²SCAN leaves the 4f electron of trivalent Ce at the Fermi level, which can make an insulator a metal. A partly filled 4f shell has several states in r²SCAN, and a calculation can end in one that is up to 0.1 eV per atom above the lowest.", "r²SCAN can give a metal moments that are too large, or that the real one lacks, and can choose the wrong order."], "caution": "Some of these results are doubtful; see the notes after them.", "values": {"log_moment_slope_with_log_volume": 0.61, "hydrostatic_bulk_modulus_GPa": 105}, "structure": {"cell": {"a": 4.404, "c": 10.053}, "sites": [["Ce", "2a", 0, 0, 0], ["Rh", "2a", 0, 0, 0.3389], ["Ge", "2a", 0, 0, 0.5771], ["Ge", "4b", 0, 0.5, 0.2358]], "relaxed_in": "r²SCAN", "starting_structure": "a calculated one from the Materials Project"}, "ground_state": {"method": "r²SCAN", "program": "dft", "energy_above_hull_meV_per_atom": 0, "magnetic_order": "antiferromagnetic", "kind_of_order_is_decided_in_this_method": false}, "notes_on_the_results": {"notes": ["With 2% less and more volume (steps of 0.02 in ln V), and the shape and atoms relaxed, in the same magnetic order, the pressure changes by +2.19 and −2.00 GPa, which is a bulk modulus of 105 GPa. Each 1% of volume changes a by 0.34% and c by 0.32%.", "The integral of the spin density's size, which is 0.22 μB per atom, changes by −1.27% when squeezed and by +1.19% when stretched, so d ln m/d ln V is 0.61.", "Its elastic constants didn't settle whether the structure is mechanically stable, and these results are for it with its symmetry kept.", "The remaining notes are on the crystal's structure and ground state.", "The magnetic order is undecided, since the lowest states are too close to rank with confidence."]}, "run_times": {"this_property": ["r²SCAN relaxation in a fixed cell, 7 runs (10 atoms, 480 k-points, spin-polarised): from 3.0 min (4 steps) to 11 min (5 steps) on 16 vCPUs, summing to 37 min."]}}